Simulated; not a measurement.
{"formula": "Ag2HgGeTe3Se", "space_group": "Cm", "property": "quasiparticle band gap", "method": {"name": "G₀W₀ from HSE06, without phonons or spin–orbit coupling, but for the values that name the coupling", "program": "dft", "known_error": "In our tests on six crystals whose gaps in r²SCAN are too narrow to start from, G₀W₀ from HSE06 without spin–orbit coupling was 0.1 to 0.5 eV wider than the measured gap."}, "notes": ["For the gap with spin–orbit coupling, each band edge is moved as the coupling moves it in r²SCAN.", "The DFT code gives the quasiparticle levels, and our own scripts extrapolate them in plane waves and k-points and interpolate them onto a denser mesh of k-points.", "Coordinates of k are in the reciprocal axes of the conventional cell.", "The remaining notes are on the crystal's structure and ground state.", "The ground state's two gaps alone don't show whether spin–orbit coupling has inverted the bands."], "caution": "The crystal's structure or ground state is in some doubt; see the notes after the results.", "values": {"band_gap_eV": 0.64, "gap_type": "direct", "valence_top_at": "Γ", "conduction_bottom_at": "Γ", "least_direct_gap_eV": 0.64, "numerical_error_eV": 0.06, "quasiparticle_weight_at_valence_top": 0.74, "quasiparticle_weight_at_conduction_bottom": 0.75, "gap_between_the_same_states_in_HSE06_eV": 0.53, "gap_between_the_same_states_with_bare_exchange_eV": 5.0, "band_gap_with_spin_orbit_eV": 0.57, "valence_top_with_spin_orbit_at": "near k = (0, 0.01, 0)", "conduction_bottom_with_spin_orbit_at": "near k = (0, 0.01, 0)", "least_direct_gap_with_spin_orbit_eV": 0.57}, "structure": {"cell": {"a": 8.814, "b": 8.83, "c": 7.515, "beta": 125.11}, "sites": [["Ag", "4b", 0, 0.2282, 0], ["Hg", "2a", 0.5667, 0, 0.4969], ["Ge", "2a", 0.0344, 0, 0.4705], ["Te", "2a", 0.6693, 0, 0.2061], ["Te", "4b", 0.1261, 0.2315, 0.7309], ["Se", "2a", 0.1574, 0, 0.2616]], "relaxed_in": "r²SCAN+rVV10", "starting_structure": "a calculated one from the Open Quantum Materials Database"}, "ground_state": {"method": "r²SCAN+rVV10", "program": "dft", "energy_above_hull_meV_per_atom": 27, "band_gap_eV": 0.16, "band_gap_with_spin_orbit_eV": 0.05, "magnetic_order": "none"}, "notes_on_the_results": {"notes": ["On 32 k-points, with the screening and the empty bands cut off at 100 eV, G₀W₀'s gap is an unconverged 0.58 eV. Extrapolating the mesh, from 16 and 32 points, changes that by +0.03 eV. Extrapolating the basis, by runs with harder PAW files and cutoffs of up to 260 eV on a coarser mesh, and by a remainder that is fitted to higher cutoffs in small cells, changes it by +0.03 eV. The numerical error is about ±0.06 eV, mostly from the basis.", "With the coupling, r²SCAN's least direct gap is 0.09 eV. Its bands are taken not to be inverted, since the states on the gap's two sides don't exchange their weights on the elements.", "The remaining notes are on the crystal's structure and ground state.", "The crystal's relaxation moved far from the starting structure."]}, "run_times": {"this_property": ["G₀W₀@HSE06 quasiparticle energies with their ground state, 5 runs (8 atoms): from 14 s (2 k-points, 653 bands, 105 eV screening cutoff) to 83 s (2 k-points, 2,346 bands, 260 eV screening cutoff) on 16 vCPUs (AMD EPYC), summing to 3.7 min.", "G₀W₀@HSE06 quasiparticle energies with their ground state (8 atoms, 2 k-points, 611 bands, 100 eV screening cutoff): 13 s on 4 vCPUs (AMD EPYC).", "r²SCAN+rVV10 single point with band energies, 2 runs (8 atoms, 100 k-points): 12 s (bands at 2 k-points) and 20 s (bands at 8 k-points) on 4 vCPUs (AMD EPYC).", "r²SCAN single point, 2 runs (8 atoms): 5 s (36 k-points) and 20 s (180 k-points) on 4 vCPUs.", "r²SCAN single point with band energies, 2 runs (8 atoms, 100 k-points): 15 s (bands at 5 k-points) and 36 s (bands at 146 k-points) on 4 vCPUs (AMD EPYC).", "r²SCAN single point with band energies (8 atoms, 100 k-points, bands at 5 k-points): 3 s on one H100 GPU.", "r²SCAN+SOC single point with band energies, 2 runs (8 atoms, 75 k-points): 19 s (bands at 8 k-points) and 52 s (with a search for the band edges over many further k-points) on 16 vCPUs (AMD EPYC).", "r²SCAN single point with band energies, 2 runs (8 atoms): 9 s (75 k-points, bands at 8 k-points) and 17 s (100 k-points, bands at 2 k-points) on 4 vCPUs (AMD EPYC).", "Together these used 88 vCPU-minutes and 3 s of an H100."]}}